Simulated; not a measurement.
{"formula": "MnF2", "space_group": "Pa-3", "property": "orbital make-up of the electronic states", "method": {"name": "r²SCAN+U (U = 1.7 eV on Mn), with Löwdin's projections of the states", "program": "our DFT code", "known_error": "In our tests on eleven compounds of Cr to Ni, VASP's U, which acts on other orbitals than our DFT code's, gave the d states 1 to 9 points more of the valence edge, in one made the lowest empty state another band's, and moved the d states' centre up by up to 0.4 eV and the anion's p down by up to 0.6 in the five where those were compared, while another choice of orbitals often changes a share by 10 to 60% of itself."}, "notes": ["Our DFT code projects the states on free atoms' orbitals, made orthogonal by Löwdin's method, and our own script averages over energy, so counts and shares are approximate.", "A shell's centre is the mean energy of the middle 80% of its filled states, over all its element's atoms, and its marks are the means around their 10% and 90% points. Its count includes its share of the bonds, so a formally empty shell has one too.", "What a shell has below the lowest energy that is counted, as in the 2s bands of N, O and F, is left out, so its count can be short.", "Energies are from the valence-band top, and states are counted down to −12 eV. A shell may have gaps between its marks, so its centre is a mean and needn't be a level. Weight in a distant band can pull a mark far out, and the centre too.", "The U lowers the filled states of the shell that it acts on and raises the empty ones, so these figures depend on its size.", "The shares of the highest filled and the lowest empty state are means over any states that are degenerate with them. Those within 0.3 eV can differ, since a flatter band nearby can outweigh that state.", "The remaining notes are on the crystal's structure and ground state.", "In our tests on five chlorides and bromides, the gap in r²SCAN with a U was up to 1.5 eV too narrow. We have tested no fluoride, whose gap may be several eV too narrow.", "r²SCAN+U can choose the wrong magnetic order, or give one to a crystal that really has none."], "caution": "Some of these results are doubtful; see the notes after them.", "structure": {"cell": {"a": 5.245}, "sites": [["Mn", "4a", 0, 0, 0], ["F", "8c", 0.3363, 0.3363, 0.3363]], "relaxed_in": "r²SCAN+U (U = 1.7 eV on Mn)", "starting_structure": "a calculated one from the Alexandria database"}, "values": {"filled_shells": {"Mn 3d": {"electrons_per_atom": 5.1, "centre_eV": -1.96, "lower_mark_eV": -5.3, "upper_mark_eV": -0.4}, "F 2p": {"electrons_per_atom": 5.8, "centre_eV": -4.6, "lower_mark_eV": -5.9, "upper_mark_eV": -2.7}}, "shares_within_0.3_eV_of_the_valence_band_top_percent": {"Mn 3d": 68, "F 2p": 31, "the rest": 1}, "shares_within_0.3_eV_of_the_conduction_band_bottom_percent": {"Mn 3d": 3, "F 2p": 2, "the rest": 95}, "shares_of_the_highest_filled_state_percent": {"Mn 3d": 65, "F 2p": 35, "the rest": 1}, "shares_of_the_lowest_empty_state_percent": {"Mn 3d": 2, "F 2p": 1, "the rest": 97}}, "ground_state": {"method": "r²SCAN+U", "program": "our DFT code", "energy_above_hull_meV_per_atom": 8, "magnetic_order": "antiferromagnetic"}, "notes_on_the_results": {"notes": ["The rest of the states lies in shells that aren't named, such as most elements' outer s, or in no orbital, as between the atoms. At the conduction-band bottom it is so large that the named shells are a poor description. Most metals' empty p shells aren't projected on, so their neighbours' counts and shares take in part of that weight.", "The remaining notes are on the crystal's structure and ground state.", "The crystal lies 8 meV per atom above another structure of this formula, a measured one (COD 9007535) in space group P4_2/mnm."]}, "run_times": {"this_property": ["Our DFT code, r²SCAN+U single point with density of states (12 atoms, 5×5×5 k-mesh, 11×11×11 k-mesh for the density of states, spin-polarised): 38 s on 16 vCPUs (AMD EPYC)."]}}